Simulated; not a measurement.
{"formula": "NaSrBr2Cl", "space_group": "Cmcm", "property": "orbital make-up of the electronic states", "method": {"name": "r²SCAN+rVV10, with Löwdin's projections of the states", "program": "our DFT code", "known_error": "In our tests on 61 crystals, our DFT code and VASP agreed within 0.05 eV on a centre and 1 point on a share nine times in ten, but another choice of orbitals often changes a share by 10 to 60% of itself, and typically moves a centre by 0.1 eV, or by 0.3 for an early metal's d and 0.7 for a metal's p."}, "notes": ["Our DFT code projects the states on free atoms' orbitals, made orthogonal by Löwdin's method, and our own script averages over energy, so counts and shares are approximate.", "A shell's centre is the mean energy of the middle 80% of its filled states, over all its element's atoms, and its marks are the means around their 10% and 90% points. Its count includes its share of the bonds, so a formally empty shell has one too.", "Energies are from the valence-band top, and states are counted down to −17 eV. A shell may have gaps between its marks, so its centre is a mean and needn't be a level. Weight in a distant band can pull a mark far out, and the centre too.", "The shares of the highest filled and the lowest empty state are means over any states that are degenerate with them. Those within 0.3 eV can differ, since a flatter band nearby can outweigh that state.", "The rest of the states lies in shells that aren't named, such as most elements' outer s, or in no orbital, as between the atoms. At the lowest empty state it is so large that the named shells are a poor description. Most metals' empty p shells aren't projected on, so their neighbours' counts and shares take in part of that weight.", "The empty d shell of Sr is projected on for the shares, and not for the counts.", "The d shell of Sr is wide enough to take in part of the neighbours' states, so its weight in the filled states can be too high.", "These states are calculated without spin–orbit coupling, which would split Br 4p.", "The remaining notes are on the crystal's structure and ground state.", "The gap of a halide in r²SCAN+rVV10 is typically 25 to 35% too narrow, by our tests."], "values": {"filled_shells": {"Br 4p": {"electrons_per_atom": 5.8, "centre_eV": -1.23, "lower_mark_eV": -2.4, "upper_mark_eV": -0.4}, "Cl 3p": {"electrons_per_atom": 5.8, "centre_eV": -1.78, "lower_mark_eV": -2.5, "upper_mark_eV": -1.0}}, "shares_within_0.3_eV_of_the_valence_band_top_percent": {"Br 4p": 92, "Cl 3p": 5, "Sr 4d": 2, "the rest": 1}, "shares_within_0.3_eV_of_the_conduction_band_bottom_percent": {"Sr 4d": 60, "Br 4p": 4, "Cl 3p": 2, "the rest": 35}, "shares_of_the_highest_filled_state_percent": {"Br 4p": 90, "Cl 3p": 10, "the rest": 1}, "shares_of_the_lowest_empty_state_percent": {"Sr 4d": 3, "the rest": 97}}, "structure": {"cell": {"a": 4.208, "b": 13.551, "c": 9.689}, "sites": [["Na", "4a", 0, 0, 0], ["Sr", "4c", 0, 0.2623, 0.25], ["Br", "8f", 0, 0.3545, 0.5637], ["Cl", "4c", 0, 0.9095, 0.25]], "relaxed_in": "r²SCAN+rVV10", "starting_structure": "a calculated one from the Alexandria database"}, "ground_state": {"method": "r²SCAN+rVV10", "program": "our DFT code", "energy_above_hull_meV_per_atom": 24, "magnetic_order": "none"}, "run_times": {"this_property": ["Our DFT code, r²SCAN+rVV10 single point with density of states, 2 runs (10 atoms, 108 k-points, 1,176-point k-mesh for the density of states): 23 to 30 s each on 16 vCPUs (Intel Xeon).", "Of these, the runs added for the analysis of the shells (methods run: r²SCAN+rVV10) used 6.1 vCPU-minutes.", "Of these, the runs added for the analysis of the band edges (methods run: r²SCAN+rVV10) used 8.0 vCPU-minutes.", "A calculation may also rest on runs that weren't added for it."]}}